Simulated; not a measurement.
{"formula": "CsRh2As2", "space_group": "I4/mmm", "property": "orbital make-up of the electronic states", "method": {"name": "r²SCAN, with Löwdin's projections of the states", "program": "our DFT code", "known_error": "In our tests on 61 crystals, our DFT code and VASP agreed within 0.05 eV on a centre and 1 point on a share nine times in ten, but another choice of orbitals often changes a share by 10 to 60% of itself, and typically moves a centre by 0.1 eV, or by 0.3 for an early metal's d and 0.7 for a metal's p."}, "notes": ["Our DFT code projects the states on free atoms' orbitals, made orthogonal by Löwdin's method, and our own script averages over energy, so counts and shares are approximate.", "A shell's centre is the mean energy of the middle 80% of its filled states, over all its element's atoms, and its marks are the means around their 10% and 90% points. Its count includes its share of the bonds, so a formally empty shell has one too.", "Energies are from the Fermi level, and states are counted down to −12 eV, or −17 for Cs 5p, As 4s and As 4p. A shell may have gaps between its marks, so its centre is a mean and needn't be a level. Weight in a distant band can pull a mark far out, and the centre too.", "Densities of states are of both spins, and are converged to about 5%, except beside narrow peaks and in dips. Those at the Fermi level are averaged over about 0.1 eV, so beside a steep edge they take in its tail.", "The empty d shell of Cs isn't projected on, though those of Ca, Sr and Ba are. So the other atoms' figures take in part of that weight, and can read up to about a fifth higher than they would beside one of those three.", "The rest of the states lies in shells that aren't named, such as most elements' outer s, or in no orbital, as between the atoms. Most metals' empty p shells aren't projected on, so their neighbours' counts and shares take in part of that weight.", "These states are calculated without spin–orbit coupling, which would split Cs 5p."], "structure": {"cell": {"a": 4.016, "c": 14.885}, "sites": [["Cs", "2a", 0, 0, 0], ["Rh", "4d", 0, 0.5, 0.25], ["As", "4e", 0, 0, 0.3413]], "relaxed_in": "r²SCAN", "starting_structure": "a calculated one from the Materials Project"}, "values": {"filled_shells": {"Cs 5p": {"electrons_per_atom": 5.9, "centre_eV": -10.09, "lower_mark_eV": -10.6, "upper_mark_eV": -9.6}, "Rh 4d": {"electrons_per_atom": 8.2, "centre_eV": -3.46, "lower_mark_eV": -5.5, "upper_mark_eV": -1.8}, "As 4s": {"electrons_per_atom": 1.7, "centre_eV": -11.94, "lower_mark_eV": -12.7, "upper_mark_eV": -6.4}, "As 4p": {"electrons_per_atom": 3.6, "centre_eV": -4.13, "lower_mark_eV": -6.0, "upper_mark_eV": -1.4}}, "states_at_the_fermi_level_per_eV_per_atom": 0.29, "mean_states_per_eV_per_atom_in_ranges_from_the_fermi_level": {"−1.5 to 0 eV": 0.22, "−0.3 to 0 eV": 0.23, "0 to 0.3 eV": 0.42, "0 to 1.5 eV": 0.71}, "shares_at_the_fermi_level_percent": {"Rh 4d": 46, "As 4p": 42, "As 4s": 1, "the rest": 11}, "states_at_the_fermi_level_per_eV_per_atom_of_its_element": {"Rh 4d": 0.33, "As 4s": 0.006, "As 4p": 0.31}}, "ground_state": {"method": "r²SCAN", "program": "our DFT code", "energy_above_hull_meV_per_atom": 0, "magnetic_order": "none"}, "notes_on_the_results": {"notes": ["Within 1.5 eV of the Fermi level the density of states, per eV and atom and averaged over about 0.1 eV, is highest (0.94) at +0.45 eV. Within 1.5 eV of the Fermi level it is lowest (0.17) at −0.50 eV."]}, "run_times": {"this_property": ["Our DFT code, r²SCAN single point with density of states (5 atoms, 9×9×9 k-mesh, 17×17×17 k-mesh for the density of states): 16 s on 16 vCPUs (AMD EPYC)."]}}